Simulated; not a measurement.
{"formula": "NbV5C3", "space_group": "C2/m", "property": "plasma frequency and Fermi velocity", "method": {"name": "r²SCAN", "program": "The DFT code and BoltzTraP2 26.3.1", "known_error": "In our tests on 28 metals, its plasma frequencies missed the measured ones by 13% in the median and were mostly too high, most of all in the magnets Fe and FeSn, at 1.7 and 2.6 times the measured."}, "notes": ["BoltzTraP2 interpolated the bands from 2076 irreducible k-points. The sums over the Fermi surface are at 300 K, without spin–orbit coupling. The plasma frequency is Drude's, unscreened. All electrons are taken to have one mean free path λ, which isn't calculated. Correlations that make electrons heavier are left out."], "values": {"plasma_frequency_eV": 3.49, "rms_fermi_velocity_1e5_m_per_s": 2.88, "resistivity_times_mean_free_path_1e-16_ohm_m2": 12.3, "lowest_plasma_frequency_eV": 3.22, "highest_plasma_frequency_eV": 3.79, "resistivity_times_mean_free_path_along_best_axis_1e-16_ohm_m2": 10.8, "resistivity_times_mean_free_path_along_worst_axis_1e-16_ohm_m2": 14.0}, "structure": {"cell": {"a": 9.206, "b": 6.662, "c": 7.55, "beta": 115.48}, "sites": [["Nb", "4i", 0.1049, 0, 0.3065], ["V", "4g", 0, 0.2999, 0], ["V", "4i", 0.2366, 0, 0.0288], ["V", "4i", 0.4298, 0, 0.6349], ["V", "8j", 0.1637, 0.2017, 0.6767], ["C", "2a", 0, 0, 0], ["C", "2c", 0, 0, 0.5], ["C", "4i", 0.3336, 0, 0.834], ["C", "4i", 0.345, 0, 0.3326]], "relaxed_in": "r²SCAN", "starting_structure": "a calculated one from the Alexandria database"}, "ground_state": {"method": "r²SCAN", "program": "dft", "energy_above_hull_meV_per_atom": 106, "magnetic_order": "none"}, "notes_on_the_results": {"notes": ["The plasma frequency is 3.79 eV along b, 3.43 at 12° from the normal to the ab plane and 3.22 at 12° from a, with a root mean square of 3.49. On their own k-mesh, these sums have 0.65 states per eV and atom at the Fermi level.", "The resistivity times λ is 10.8 × 10⁻¹⁶ Ω m² along b, 12.5 at 15° from the normal to the ab plane and 14.0 at 15° from a, with a harmonic mean of 12.3."]}, "run_times": {"this_property": ["r²SCAN single point with band energies, 8 runs (18 atoms, 245 k-points): from 15 s (bands at 101 k-points) to 45 s (bands at 1,038 k-points) on 16 vCPUs (AMD EPYC), summing to 4.3 min.", "BoltzTraP2, band interpolation and Boltzmann transport, 4 runs (18 atoms, 10 bands): from 5 s (101 irreducible k-points) to 25 s (2,076 irreducible k-points) on 4 vCPUs (AMD EPYC), summing to 43 s.", "Together these used 72 vCPU-minutes."]}}